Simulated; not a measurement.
{"formula": "KVBrCl6", "space_group": "C2", "property": "magnetic ground state among collinear orders", "method": {"name": "r²SCAN+rVV10", "program": "dft", "known_error": "On insulators without a U in our tests, it told rightly whether a magnet has a net moment or is an antiferromagnet in 124 of 135, missed measured ordered moments by 0.4 μB on average, and gave an order to 9 of 22 that really have none. Its competing phases and elements may have used any of our builds. Put on one zero, their energies agreed within 0.13 meV per atom in nine of ten, but about one magnetic run in fifty ended in another state."}, "notes": ["The moments are spins alone, and a site's is that within a sphere whose radius is about 0.4 of its atom's shortest bond.", "A label such as Cl3 counts that element's sites, in the structure's order.", "Without a U, the gap in r²SCAN+rVV10 of a compound with moments on an open d shell can be several times too narrow."], "caution": "Some of these results are doubtful; see the notes after them.", "values": {"magnetic_order": "ferromagnetic", "kind_of_order_is_decided_in_this_method": false, "net_moment_μB_per_formula_unit": 1.0, "magnetisation_T": 0.045, "site_moments_μB": {"V": 0.93, "Cl3": -0.04}, "list_of_orders": [{"order": "parallel spins", "energy_meV_per_magnetic_atom": 0}, {"order": "spins opposed in none of the V–V pairs at 5.81 Å, none at 7.41 Å and all at 7.51 Å", "energy_meV_per_magnetic_atom": 0.1}, {"order": "spins opposed in none of the V–V pairs at 5.81 Å, all at 7.41 Å and half at 7.51 Å", "energy_meV_per_magnetic_atom": 0.1}, {"order": "spins opposed in all of the V–V pairs at 5.81 Å, none at 7.41 Å and half at 7.51 Å", "energy_meV_per_magnetic_atom": 2.4}]}, "structure": {"cell": {"a": 7.44, "b": 13.056, "c": 5.814, "beta": 113.3}, "sites": [["K", "2a", 0, 0, 0], ["V", "2a", 0, 0.6563, 0], ["Br", "2b", 0, 0.2986, 0.5], ["Cl", "4c", 0.1503, 0.8014, 0.3146], ["Cl", "4c", 0.1725, 0.5399, 0.283], ["Cl", "4c", 0.2386, 0.6909, 0.8746]], "relaxed_in": "r²SCAN+rVV10", "starting_structure": "a calculated one from the Alexandria database"}, "ground_state": {"method": "r²SCAN+rVV10", "program": "dft", "energy_above_hull_meV_per_atom": 56}, "notes_on_the_results": {"notes": ["By their coarse meshes of k-points, the list's energies can be several meV off.", "The magnetic order is undecided, since the lowest states are too close to rank with confidence. One of them has opposed spins and no net moment, and the values are for another.", "This is the lowest state found from 11 collinear starts. The list's distances and energies, per V, are from rougher runs with fewer k-points, on the structure relaxed from parallel spins. With the full k-points, and relaxed only where that promised a gain, the best other state lies 0.1 meV per V higher. In the rougher runs, an opposed order at +2.4 meV per V has a gap in r²SCAN+rVV10 that is 0.10 eV wider than parallel spins'. The list leaves out further states, from +2.5 up."]}}